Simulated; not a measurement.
{"formula": "LaSc2Al3", "space_group": "P4/mmm", "property": "electric field gradients and quadrupole couplings", "method": {"name": "r²SCAN", "program": "dft", "known_error": "In our tests on 74 crystals, 83 quadrupole couplings of various elements lay typically 10% from the measured ones, and within 25% four times in five, though small ones can be far off."}, "notes": ["The gradients are for atoms at rest. Vzz is the tensor's principal value of largest size. A coupling is the size of eQVzz/h, for the isotope's tabulated quadrupole moment Q (Stone, IAEA, INDC(NDS)-0833, 2021). A site's number counts its element's sites in the structure's order."], "caution": "Some of these results are doubtful; see the notes after them.", "values": {"sites": {"La": {"Vzz_1e21_V_per_m2": -9.73, "asymmetry": 0.0, "isotope": "139La", "quadrupole_coupling_size_MHz": 48.5, "highest_NQR_line_MHz": 10.4}, "Sc": {"Vzz_1e21_V_per_m2": 0.41, "asymmetry": 0.0, "isotope": "45Sc", "quadrupole_coupling_size_MHz": 2.19, "highest_NQR_line_MHz": 0.469}, "Al1": {"Vzz_1e21_V_per_m2": 0.18, "asymmetry": 0.0, "Vzz_axis": "along c (towards a neighbouring Al)", "isotope": "27Al", "quadrupole_coupling_size_MHz": 0.644, "highest_NQR_line_MHz": 0.193}, "Al2": {"Vzz_1e21_V_per_m2": -0.69, "asymmetry": 0.0, "Vzz_axis": "along c (towards a neighbouring Al)", "isotope": "27Al", "quadrupole_coupling_size_MHz": 2.43, "highest_NQR_line_MHz": 0.73}}}, "structure": {"cell": {"a": 3.505, "c": 10.663}, "sites": [["La", "1a", 0, 0, 0], ["Sc", "2g", 0, 0, 0.3489], ["Al", "1d", 0.5, 0.5, 0.5], ["Al", "2h", 0.5, 0.5, 0.2039]], "relaxed_in": "r²SCAN", "starting_structure": "a calculated one from the Alexandria database"}, "ground_state": {"method": "r²SCAN", "program": "dft", "energy_above_hull_meV_per_atom": 46, "magnetic_order": "none"}, "notes_on_the_results": {"notes": ["By Löwdin's projections, Al1's p orbital along the axis of Vzz holds 0.80 electrons, and the two across it 0.85 each on average; Al2's p orbital along the axis of Vzz holds 0.78 electrons, and the two across it 0.77 each on average. These counts move charge from anions to cations, so they compare only between sites with like neighbours, and to about 0.03 electron. In our tests an imbalance of under 0.2 electron followed the gradient poorly.", "At La and Sc, a coarser mesh of k-points may change the gradient by up to a quarter, or by 0.04 × 10²¹ V/m² where it is small."]}, "run_times": {"this_property": ["r²SCAN single point with electric field gradients (6 atoms, 3,240 k-points): 7 s on 16 vCPUs (AMD EPYC).", "r²SCAN single point with electric field gradients (6 atoms, 1,352 k-points): 11 s on 4 vCPUs (AMD EPYC).", "r²SCAN single point (6 atoms, 726 k-points): 9 s on 4 vCPUs (AMD EPYC).", "Together these used 3.2 vCPU-minutes."]}}